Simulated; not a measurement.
{"material": "an amorphous solid of 80.0% TeO₂, 10.0% Li₂O, 10.0% Nb₂O₅ by moles", "nominal_atomic_percent": {"Li": 5.88, "Nb": 5.88, "O": 64.71, "Te": 23.53}, "how_its_cells_were_made": "The learned potential PET-MAD-S 1.6 cooled 6 melts of about 102 atoms (starting temperature 3500 to 3700 K) at 96 to 100 K/ps, with its pressure corrected to DFT's, to 45% of their starting temperature, and then to 300 K in a few ps. VASP, in r²SCAN+rVV10 without spin, then relaxed each glass's atoms and volume at 0 K. Springs kept the hot anions from pairing. So fast a quench leaves more disorder than a real glass has, and the composition may really crystallise or unmix.", "cell": "Number 4 of 6. One cell's values scatter about the glass's.", "atoms_in_the_cell": {"Li": 6, "Nb": 6, "O": 66, "Te": 24}, "structure": {"method": "A learned potential's quench, last relaxed in r²SCAN+rVV10 by our DFT code.", "cubic_cell_side_angstrom": 11.588, "positions_angstrom": {"Li": [[1.09, 1.32, 3.53], [8.78, 2.64, 0.13], [9.48, 4.57, 6.85], [10.8, 2.97, 5.27], [0.72, 4.48, 3.74], [7.8, 9.71, 10.71]], "Nb": [[11.29, 3.77, 0.92], [4.48, 8.42, 10.38], [2.95, 3.1, 9.42], [4.64, 3.82, 6.49], [7.95, 2.16, 6.58], [1.13, 4.93, 7.25]], "O": [[0.35, 4.51, 5.71], [7.63, 1.7, 8.54], [4.38, 7.35, 4.55], [10.31, 8.47, 4.94], [0.77, 0.33, 1.94], [7.15, 0.3, 6.62], [7.54, 7.72, 5.03], [7.74, 4.04, 7.64], [6.0, 9.64, 7.33], [2.47, 8.78, 3.06], [11.48, 8.95, 2.58], [10.93, 4.6, 8.34], [6.95, 4.5, 2.65], [9.47, 6.44, 6.63], [2.63, 0.28, 4.54], [11.28, 5.6, 0.29], [4.88, 7.24, 8.68], [10.23, 11.58, 7.09], [7.2, 6.7, 0.86], [7.0, 2.33, 0.5], [4.98, 6.12, 2.35], [2.11, 5.12, 9.37], [7.95, 11.31, 0.16], [4.15, 10.93, 2.48], [9.6, 0.09, 2.76], [4.42, 6.55, 11.24], [1.3, 3.03, 8.16], [2.04, 2.97, 3.78], [0.26, 3.27, 10.64], [11.47, 8.24, 9.77], [4.59, 3.3, 8.39], [8.17, 10.46, 8.85], [9.14, 3.47, 10.03], [6.99, 5.63, 9.54], [3.69, 2.21, 6.02], [4.66, 9.88, 4.78], [6.07, 9.18, 10.27], [10.36, 1.85, 0.68], [4.64, 2.04, 3.38], [0.78, 10.25, 8.33], [3.04, 1.68, 1.32], [6.25, 2.9, 5.93], [0.54, 6.82, 7.46], [11.27, 1.2, 4.83], [2.82, 1.45, 9.97], [8.71, 8.08, 10.42], [9.73, 7.46, 1.31], [10.83, 3.42, 2.9], [5.14, 0.28, 0.07], [8.56, 1.4, 4.87], [4.45, 4.59, 4.64], [0.43, 10.39, 4.74], [3.34, 9.56, 9.12], [3.54, 3.98, 11.05], [5.7, 5.58, 6.77], [0.31, 6.37, 2.96], [2.94, 4.8, 6.83], [9.22, 4.3, 1.26], [2.39, 7.59, 10.14], [3.81, 9.33, 0.32], [9.72, 2.67, 6.89], [1.42, 3.88, 1.45], [3.75, 11.14, 6.85], [2.18, 9.37, 6.1], [8.89, 4.27, 4.61], [10.01, 8.88, 7.6]], "Te": [[10.93, 2.84, 9.02], [5.66, 5.99, 4.27], [0.62, 8.49, 4.3], [1.67, 11.2, 6.13], [3.27, 3.18, 2.45], [3.4, 11.41, 0.78], [6.54, 11.23, 8.28], [0.08, 7.33, 1.39], [8.83, 3.38, 2.97], [6.54, 6.74, 8.04], [7.32, 3.49, 9.38], [6.07, 5.16, 1.11], [10.21, 10.52, 8.58], [1.52, 9.34, 9.89], [10.49, 7.18, 8.36], [6.72, 0.63, 1.18], [4.3, 8.95, 3.12], [8.87, 6.56, 11.4], [2.62, 5.77, 11.07], [10.72, 0.05, 1.21], [4.17, 9.25, 6.63], [9.17, 6.94, 4.78], [9.89, 11.57, 4.76], [4.45, 0.88, 4.87]]}}, "density": {"method": "The volume that VASP's r²SCAN+rVV10 gave after the learned potential's quench.", "known_error": "It was 4% from the measured density (root mean square) in 45 oxide glasses and dense films.", "g_per_cm3": 5.03}, "thermal_conductivity": {"method": "Calculated by the harmonic theory of Allen and Feldman, in r²SCAN+rVV10 without spin, by our plane-wave PAW DFT code. That relaxed the cell's atoms again at its volume, to 0.003 eV/Å, and found its force constants by perturbation theory, at 500 eV and Γ. They were interpolated to 4×4×4 wavevectors, with the long-ranged forces of the Born charges. A mode's diffusivity sums its couplings to the others by the heat flux, and we gave that sum's delta function a Gaussian's standard deviation of 0.98 meV, which is four spacings of the lower half of the modes. The modes have Bose–Einstein statistics, and the structure is frozen at every temperature. Anharmonicity, the long free paths of sound waves, any electrons' heat and a film's interfaces are left out.", "known_error": "It usually reads low, and it failed its check on films. For about 55 bulk oxide glasses at room temperature, it gave a median 0.8 of the measured value, and 0.65 to 1.1 for eight in ten. About a quarter of those were measured as diffusivities, which we multiplied by our own heat capacities. For 19 oxide and nitride films the median was 0.8 too, but that range was 0.5 to 1.6, and it predicted the changes between one laboratory's films no better than assuming none. In–Zn and In–Ga–Zn oxides read 0.45 to 0.75, and no oxide of Hf or Zr could be checked. Other temperatures are nearly unchecked, and the cold values can be much lower still, as Si₃N₄'s was at 100 K.", "cautions": ["Some of these results are doubtful; see the notes after them."], "at_300_k_w_per_m_k": 0.506, "along_x_y_and_z_at_300_k_w_per_m_k": [0.545, 0.486, 0.489], "by_temperature_w_per_m_k": {"100 K": 0.279, "150 K": 0.365, "200 K": 0.427, "250 K": 0.473, "300 K": 0.506, "400 K": 0.549, "500 K": 0.573, "600 K": 0.588}, "notes_on_the_results": {"cautions": ["In this cell, some interpolated modes away from Γ are imaginary, and are left out."]}}, "dielectric_response": {"method": "Perturbation theory in r²SCAN+rVV10 by our DFT code, on a shifted 2×2×2 mesh, with the ions' part from the harmonic modes at Γ. One soft mode can dominate that part in a cell.", "known_error": "These weren't themselves checked against measurements. In 356 oxide cells both constants were a median 2% above those of a method in VASP, whose static constant erred by about 25% against measured oxides. That one was 1.6 to 1.8 times too high for five of nine films with much La or Zr, and only 0.4 to 0.6 of the four highest measured constants, those of Nb₂O₅, SrTa₂O₆, LaLuO₃ and a bismuth borate.", "electronic_dielectric_constant": 4.34, "static_dielectric_constant": 25.8, "mean_born_charges_e": {"Li": 1.15, "Nb": 5.89, "O": -2.18, "Te": 4.24}}, "run_times": ["r²SCAN+rVV10 relaxation, perturbation theory with a field and Allen–Feldman sums in our DFT code (102 atoms): 749 s on 16 vCPUs (AMD EPYC)."]}